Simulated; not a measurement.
{"formula": "Ag3AsS4", "space_group": "I-42m", "property": "point defect", "of": {"defect": "Ag vacancy", "site": ["Ag", "2a", 0, 0, 0]}, "method": {"name": "HSE06 supercell at one k-point, with the atoms held where r²SCAN left them after a search in PBEsol, and corrected for its size", "program": "VASP 6.6.1, with our DFT code for the band gap and the permittivities, and pydefect 0.10.1 for the correction"}, "notes": ["Only the nearest neighbours are listed, so longer bonds may be left out.", "The remaining notes are on the crystal's structure and ground state.", "r²SCAN puts Cu's and Ag's filled d levels too high, so such a compound's gap is typically 0.6 to 1.1 eV too narrow, and can close."], "caution": "Some of these results are doubtful; see the notes after them.", "structure": {"cell": {"a": 5.726, "c": 11.098}, "sites": [["Ag", "2a", 0, 0, 0], ["Ag", "4d", 0, 0.5, 0.25], ["As", "2b", 0, 0, 0.5], ["S", "8i", 0.222, 0.222, 0.3851]], "relaxed_in": "r²SCAN", "starting_structure": "a calculated one from the Open Quantum Materials Database"}, "values": {"host_band_gap_eV": 1.51, "stable_charges": [1, 0, -1], "transition_levels": [{"charges": "+1/0", "above_valence_band_eV": null, "below_conduction_band_eV": null}, {"charges": "0/-1", "above_valence_band_eV": null, "below_conduction_band_eV": null}]}, "ground_state": {"method": "r²SCAN", "program": "our DFT code", "energy_above_hull_meV_per_atom": 10, "magnetic_order": "none"}, "notes_on_the_results": {"notes": ["Charges from +1 to −1 were calculated, in a supercell of 48 atoms whose images lie 10.6 Å apart. There, at one mean-value k-point, away from Γ, VASP relaxed nine defect structures with PBEsol, and then, with r²SCAN, the best at each charge that the defect held. A relaxation stops, often at its first step in the second functional, once it is predicted to gain under 4 meV more in the first or 8 meV in the second, and that gain is counted. One that runs out of steps may have up to 50 meV left. The size correction (after Kumagai and Oba) uses a static permittivity taken as 10.0 to 11.0 by axis. In our DFT code's perturbation theory with r²SCAN a polar vibration is too near zero in frequency to fix the permittivity, and that vibration is taken as real and very soft. Of two sites it is on the one that is lowest at a charge of −1, by 0.12 eV in PBEsol. Its other charges were started only there, and on another site its levels may differ.", "VASP then ran HSE06 on four of the defect's structures and on the perfect cell, with the atoms held. Those are the states that were stable in r²SCAN or might become so, and the hybrid hasn't tested any other charge. The valence-band top is the perfect cell's highest level, moved by r²SCAN's step from its k-point to the true top, and the gap of 1.5 eV is HSE06's by our DFT code.", "A carrier is widely spread in the hybrid. In so small a cell its exchange with itself and the size correction then make its level too deep, so that isn't settled. In our tests such acceptors came out 0.15 to 0.35 eV deeper than measured.", "As the Fermi level rises through the gap, the defect's charge goes from +1 to 0, then −1. (+1/0) isn't settled, and came out 0.03 eV above the valence-band top and 1.49 eV below the conduction-band bottom. (0/−1) isn't settled, and came out 0.23 eV above the valence-band top and 1.29 eV below the conduction-band bottom.", "Counting from the valence-band top, the study from r²SCAN's energies, in the same gap, has (0/−1) shallow, about 0.085 eV from the valence-band top by a hydrogen-like model.", "At a charge of −1, its 4 nearest S (at first 2.59 Å away) move about 0.1 Å inwards. At a charge of 0, with one unpaired electron, its 4 nearest S (at first 2.59 Å away) move by under 0.05 Å on average. At a charge of +1, one S atom nearby moves 1.1 Å towards the site, and then has 1 S at 1.96 Å, while one other S atom moves 1.0 Å towards the site.", "At a charge of 0 a carrier has a wide orbital, which in so small a cell gains up to 0.12 eV too much by exchange with itself, so it may be bound that much less.", "The remaining notes are on the crystal's structure and ground state.", "The crystal lies 10 meV per atom above another structure of this formula, a measured one (COD 1509825) in space group Pmn2_1."], "on_the_method": {"known_error": "This sort of defect wasn't checked systematically, but donors' levels deeper than 0.1 eV were 0.3 eV from measured ones on average, and anion vacancies' 0.5 eV."}}, "run_times": {"this_property": ["Our DFT code, r²SCAN single point (8 atoms, 75 k-points): 7 s on 4 vCPUs (AMD EPYC).", "Our DFT code, HSE06 single point with band energies (8 atoms, 75 k-points, bands at 3 k-points): 53 s on 16 vCPUs (AMD EPYC).", "Our DFT code, r²SCAN single point with band energies (8 atoms, 5×5×5 k-mesh, bands at 4 k-points): 8 s on 4 vCPUs (AMD EPYC).", "Our DFT code, r²SCAN DFPT Γ-point phonons, permittivity and Born charges with their ground state (8 atoms, 200 k-points, further k-points of its own for the field's response): 64 s on 16 vCPUs (AMD EPYC).", "Our DFT code, r²SCAN DFPT Γ-point phonons with their ground state (8 atoms, 864 k-points): 2.6 min on 16 vCPUs (Intel Xeon).", "pydefect, finite-size charge corrections, 10 runs: 2 to 3 s each on 4 vCPUs (AMD EPYC), summing to 21 s.", "Its runs, timed or not, include those on the perfect crystal, and the semilocal search for the defect's structures."]}}